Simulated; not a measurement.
{"formula": "Fe2GeO5", "space_group": "Cmcm", "property": "relaxed structure and formation energy", "method": {"name": "r²SCAN+U (U = 2.5 eV on Fe)", "program": "dft", "known_error": "On oxides and halides with a U in our tests, it missed measured formation enthalpies by 0.03 eV per atom and volumes by 1% on average. Its competing phases and elements may have used any of our builds. Put on one zero, their energies agreed within 0.13 meV per atom in nine of ten, but about one magnetic run in fifty ended in another state."}, "notes": ["A learned potential took the relaxation's first steps, and DFT finished it. No distortion of lower symmetry was looked for, except any that an order of spins or orbitals brings, so the crystal may be unstable against one.", "The hull is built from a list of measured and predicted phases of these elements, in the same method. Most of those were relaxed by a learned potential and then loosely by DFT, which in a few left the potential's cell as it was.", "The energies of the metals with a U, and of O₂, F₂ and Cl₂, each have a shift that is fitted to measured formation enthalpies.", "A label such as O1 counts that element's sites, in the structure's order.", "The formation energy is relative to Fe's fitted energy, diamond Ge and O₂'s fitted energy.", "Our list of phases has no other structure of this formula, so none was compared.", "Its gap is called direct or indirect in the zone of the magnetic cell, which is twice as large as the crystal's primitive cell and folds its bands.", "In our tests on oxides, the gap in r²SCAN with a U missed measured ones by 0.5 eV on average, and was about as often too wide as too narrow.", "r²SCAN+U can choose the wrong magnetic order, or give one to a crystal that really has none."], "structure": {"cell": {"a": 3.73, "b": 9.836, "c": 9.661}, "sites": [["Fe", "8f", 0, 0.1373, 0.0688], ["Ge", "4c", 0, 0.8181, 0.25], ["O", "4c", 0, 0.265, 0.25], ["O", "8f", 0, 0.052, 0.6163], ["O", "8f", 0, 0.3065, 0.5921]], "relaxed_in": "r²SCAN+U (U = 2.5 eV on Fe)", "before_relaxation": {"source": "a calculated one from the Open Quantum Materials Database", "space_group": "Cmcm", "cell": {"a": 3.758, "b": 9.79, "c": 9.707}, "sites": [["Fe", "8f", 0, 0.1373, 0.0661], ["Ge", "4c", 0, 0.8159, 0.25], ["O", "4c", 0, 0.2623, 0.25], ["O", "8f", 0, 0.0517, 0.6169], ["O", "8f", 0, 0.3076, 0.5907]]}}, "values": {"formation_energy_eV_per_atom": -1.735, "energy_above_hull_meV_per_atom": 49, "band_gap_eV": 2.65, "gap_is_direct": false, "least_direct_gap_eV": 2.76, "density_g_per_cm3": 4.95, "volume_Å3_per_atom": 11.08, "magnetic_order": "antiferromagnetic", "kind_of_order_is_decided_in_this_method": true, "net_moment_μB_per_formula_unit": 0.0, "dimensions_of_bonding": 3, "is_polar": false, "nearest_neighbours_Å": {"Ge–O": 1.82, "Fe–O": 1.92}, "neighbours": {"Fe": "6 O at 1.92 to 2.28 Å", "Ge": "6 O (2 at 1.82, 2 at 1.94 and 2 at 1.96 Å) [GeO₆ octahedron, angles 80 to 102°]", "O1": "2 Ge at 1.94 Å (149° apart) and 2 Fe at 2.15 Å", "O2": "1 Ge at 1.82 Å and 2 Fe at 1.92 and 1.98 Å", "O3": "1 Ge at 1.96 Å and 3 Fe (2 at 1.96 and 1 at 2.28 Å)"}, "shortest_distances_of_other_pairs_Å": {"Fe–Fe": 3.01, "Fe–Ge": 3.11, "Ge–Ge": 3.73}, "lowest_mixture_of_other_formulas": [{"formula": "Fe2O3", "space_group": "R-3c", "share_of_atoms": 0.625, "formation_energy_eV_per_atom": -1.703, "structure_is_from": "the Materials Project"}, {"formula": "GeO2", "space_group": "P4_2/mnm", "share_of_atoms": 0.375, "formation_energy_eV_per_atom": -1.917, "structure_is_from": "the Materials Project"}], "energy_above_that_mixture_meV_per_atom": 49}, "notes_on_the_results": {"notes": ["Through its 6 O, Fe shares edges with 3 Fe and 3 Ge, and corners with 3 Fe (Fe–O–Fe 109 to 144°) and 1 Ge. Through its 6 O, Ge shares edges with 6 Fe, and corners with 2 Fe and 2 Ge (Ge–O–Ge 149°).", "The relaxed crystal is itself among the listed phases, one from OQMD.", "Occupations of the d shells' natural orbitals, out of 1 for each spin, with U = 2.5 eV on Fe: Fe, majority 1.00 × 2, 0.99 × 3 and minority 0.25, 0.23, 0.15, 0.09, 0.08."]}, "run_times": {"relaxation_and_ground_state": ["The learned potential PET-OMat, first guess at the structure, which DFT may not use (16 atoms): 10 s on 4 vCPUs (AMD EPYC).", "r²SCAN+U single point, 13 runs: from 7 s (16 atoms, 48 k-points, light settings) to 18 s (32 atoms, 24 k-points, spin-polarised, light settings) on 4 vCPUs (AMD EPYC), summing to 3.1 min.", "r²SCAN+U single point, 7 runs (spin-polarised): from 6 s (32 atoms, 54 k-points, light settings) to 24 s (32 atoms, 108 k-points) on 16 vCPUs, summing to 89 s.", "r²SCAN+U relaxation, 2 runs (spin-polarised): 11 s (16 atoms, 48 k-points, 6 steps) and 18 s (32 atoms, 36 k-points, 5 steps) on 16 vCPUs (AMD EPYC).", "r²SCAN+U single point with band energies, 3 runs (32 atoms, 108 k-points, spin-polarised): from 31 s (bands at 20 k-points) to 53 s (bands at 77 k-points) on 16 vCPUs (AMD EPYC), summing to 2.0 min.", "Together these used 76 vCPU-minutes."]}}